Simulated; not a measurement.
{"property": "binding energies and charge levels of a defect pair", "host": "α-quartz SiO₂", "formula": "SiO2", "space_group": "P3_221", "defect": "C on a site of Si next to an interstitial O", "symbol": "C_Si–O_i", "method": "The defects' values and the gaps are calculated by DFT, and not measured. The main ones are the hybrid HSE06's, with PBE0's and r²SCAN's beside them where those were obtained. The program is the DFT code, a plane-wave PAW code, at 420 eV, with one mean-value k-point in each supercell. In every functional the cell is held at r²SCAN's lattice, and the host's sites and the distances between them are r²SCAN's. At each charge r²SCAN relaxed many starts in the small cell (sites, bonds made or broken, spins and random moves), and the best of those in the main cell. HSE06 then relaxed the best few at the charges that might be stable, with further starts where a carrier might settle on one atom. PBE0, whose gap is wider, relaxed HSE06's lowest states again. Charged cells have Kumagai and Oba's correction (Phys. Rev. B 89, 195205), by our own code, with the static permittivity. Band edges are the perfect crystal's in the same functional, a hybrid's from a coarse mesh plus r²SCAN's change to a fine one, and they aren't shifted to the measured gap. As a check of the size, r²SCAN's lowest structures were relaxed again in the large cell. There is no spin–orbit coupling, dispersion term or vibrational energy. Each run's spin is collinear and fixed. Open shells with no net spin were tried only on dangling bonds in a covalent crystal, or where some moments had turned over by themselves. Holes on separate anions were mostly tried only with parallel spins, so their net spin is undecided.", "known_error": "Against 60 measured levels of pairs, most of them in Si and none a deep one in an oxide, this method's HSE06 missed by 0.09 eV on average and by at most 0.42, so close levels or spins may be in the wrong order, and 14 of the 60 came out metastable or at or beyond a band's edge. Against 18 measured binding energies HSE06 missed by 0.21 eV on average and by at most 0.74, nearly always binding too strongly. Other functionals' values weren't checked against measurements. Levels in wide-gap oxides and nitrides are probably less sure, since they move with the share of exact exchange. The large cell moved about 95% of r²SCAN's levels and bindings by 0.09 eV or less, though it tends to move a layered host's further. Searching 61 defects again, with three times the random moves, found a lower state in HSE06 for 5 of them, by 0.2 to 0.5 eV, and at 7 of 183 stable charges.", "definitions": "The two parts are nearest neighbours of their kinds of site, and an interstitial lies beside its partner or on an atom beside it. A binding energy is the separate parts' energy less the pair's, so it's positive where they attract. At a fixed charge the parts share it in the cheapest way that their counted states allow, which may leave a hole (h⁺) or an electron (e⁻) to the crystal. At a given Fermi level each has its own stable charge, and electrons come and go at that level. A neutral defect is the lowest of its neutral state and its charged ones with their carriers given to the crystal, at the band's edge or self-trapped. Each charge has the lowest sites, shape and spin that were found for it, so a level may join states on unlike sites. Levels are thermodynamic. Stable charges, structures and unlabelled values are HSE06's. A level at or just beyond an edge is of a localised state, and may lie inside the real gap, above all where HSE06's is too narrow. Another functional's values are for the same charges, from its own valence band, and may lie outside its own gap. They're left out where no such state was obtained in it, or its lowest isn't counted. A state isn't counted if a carrier has over 30% of its weight spread on the far half of the atoms, so shallow, hydrogen-like levels are missing, and such a donor or acceptor shows as charged across the gap. Nor is one in which the host breaks down at an extreme charge, by joining its anions with more holes than the parts bring or by further atoms leaving their sites, though most that have a milder charge's shape do count, as do most pairs with v_O at +2. Such states weren't searched in full. A state's energy is its cell's less the perfect cell's, with its electrons exchanged at the valence band's top and no reservoir for its atoms. Its nearest atoms are in Å from its middle. An atom's moment is the spin in its share of the cell, which can be a neighbour's dangling bond's. A small v is a vacancy.", "notes_with_values_in_HSE06_unless_they_name_another_method": ["Some of these results are doubtful; see the notes after them."], "band_gap_eV": {"HSE06": 7.78, "PBE0": 8.55, "r2SCAN": 6.6}, "binding_energies": {"at_fixed_charge": [{"reaction": "C_Si(+1) + O_i(+1) → C_Si–O_i(+2)", "doubt": "Undecided, since in HSE06 it would move by +1.0 eV with the rearranged states that aren't counted.", "binding_eV": {"HSE06": 1.54, "PBE0": 1.53, "r2SCAN": 1.53, "r2SCAN_in_the_large_cell": 1.51}}, {"reaction": "C_Si(0) + O_i(+1) → C_Si–O_i(+1)", "binding_eV": {"HSE06": 1.77, "PBE0": 1.78, "r2SCAN": 1.82, "r2SCAN_in_the_large_cell": 1.75}}, {"reaction": "C_Si(0) + O_i(0) → C_Si–O_i(0)", "binding_eV": {"HSE06": 1.16, "PBE0": 1.16, "r2SCAN": 1.16, "r2SCAN_in_the_large_cell": 1.07}}, {"reaction": "C_Si(0) + O_i(-2) → C_Si–O_i(-2)", "binding_eV": {"HSE06": 0.24, "PBE0": 0.24, "r2SCAN": 0.3, "r2SCAN_in_the_large_cell": 0.32}}], "by_fermi_level_in_HSE06": [{"fermi_level": "the valence band's top", "reaction": "C_Si(+1) + O_i(+1) → C_Si–O_i(+2)", "binding_eV": {"HSE06": 1.54}}, {"fermi_level": "mid-gap", "reaction": "C_Si(0) + O_i(0) → C_Si–O_i(0)", "binding_eV": {"HSE06": 1.16}}, {"fermi_level": "the conduction band's bottom", "reaction": "C_Si(-2) + O_i(-2) → C_Si–O_i(-2) + 2 e⁻", "doubt": "Undecided, since in HSE06 it would move by -0.5 eV with the rearranged states that aren't counted.", "binding_eV": {"HSE06": -0.09}}], "between_neutral_defects_in_HSE06": {"binding_eV": {"HSE06": 1.16}, "with_their_carriers_in_the_crystal": []}}, "stable_charges_in_HSE06": [2, 1, 0, -2], "charge_transition_levels": [{"transition": "(+2/+1)", "above_valence_band_eV": {"HSE06": 0.57, "PBE0": 0.96, "r2SCAN": -0.23, "r2SCAN_in_the_large_cell": -0.21}, "below_conduction_band_in_HSE06_eV": 7.21}, {"transition": "(+1/0)", "above_valence_band_eV": {"HSE06": 1.72, "PBE0": 2.12, "r2SCAN": 0.94, "r2SCAN_in_the_large_cell": 0.93}, "below_conduction_band_in_HSE06_eV": 6.06}, {"transition": "(0/-2)", "above_valence_band_eV": {"HSE06": 4.81, "PBE0": 5.2, "r2SCAN": 3.88, "r2SCAN_in_the_large_cell": 3.88}, "below_conduction_band_in_HSE06_eV": 2.97}], "levels_of_metastable_charges_between": [{"transition": "(0/-1)", "above_valence_band_eV": {"HSE06": 4.95, "r2SCAN": 3.89}, "below_conduction_band_in_HSE06_eV": 2.83}, {"transition": "(-1/-2)", "above_valence_band_eV": {"HSE06": 4.67, "r2SCAN": 3.87}, "below_conduction_band_in_HSE06_eV": 3.12}], "parts_alone": {"C_Si": {"stable_charges_in_HSE06": [1, 0, -2], "charge_transition_levels": [{"transition": "(+1/0)", "above_valence_band_eV": {"HSE06": 0.8, "PBE0": 1.2, "r2SCAN": 0.06, "r2SCAN_in_the_large_cell": 0.04}, "below_conduction_band_in_HSE06_eV": 6.98}, {"transition": "(0/-2)", "above_valence_band_eV": {"HSE06": 7.62, "PBE0": 8.01, "r2SCAN": 6.61, "r2SCAN_in_the_large_cell": 6.65}, "below_conduction_band_in_HSE06_eV": 0.16}], "levels_of_metastable_charges_between": [{"transition": "(-1/-2)", "above_valence_band_eV": {"HSE06": 7.36, "PBE0": 7.76, "r2SCAN": 6.46, "r2SCAN_in_the_large_cell": 6.46}, "below_conduction_band_in_HSE06_eV": 0.42}]}, "O_i": {"stable_charges_in_HSE06": [1, 0, -1, -2], "charge_transition_levels": [{"transition": "(+1/0)", "above_valence_band_eV": {"HSE06": 1.12, "PBE0": 1.51, "r2SCAN": 0.28, "r2SCAN_in_the_large_cell": 0.25}, "below_conduction_band_in_HSE06_eV": 6.67}, {"transition": "(0/-1)", "above_valence_band_eV": {"HSE06": 4.13, "PBE0": 4.53, "r2SCAN": 3.1, "r2SCAN_in_the_large_cell": 3.17}, "below_conduction_band_in_HSE06_eV": 3.65}, {"transition": "(-1/-2)", "above_valence_band_eV": {"HSE06": 4.56, "PBE0": 4.95, "r2SCAN": 3.79, "r2SCAN_in_the_large_cell": 3.83}, "below_conduction_band_in_HSE06_eV": 3.22}]}}, "states": [{"method": "HSE06", "charge": 2, "stable_for_fermi_levels_eV": [0.0, 0.57], "net_spin_μB": 2, "structure": "One C lies 0.81 Å from a 4-fold site of Si, with 3 O at 1.27 to 1.28 Å. One O lies between the sites, with 1 O at 1.20 Å. Those two atoms are 2.83 Å apart. Its largest moments, in μB, are 1.15 on O and 0.75 on O.", "energy_eV": {"HSE06": -173.704}, "of_which_Kumagai_Oba_correction_eV": 1.424, "nearest_atoms": ["C 0.45 1.12 0.74", "O -0.45 -1.12 -0.74", "O 0.62 -0.76 -1.15", "O 0.08 1.86 -0.22", "O 1.69 1.01 0.95", "O -0.36 0.40 1.43"], "next_state_found": {"method": "HSE06", "higher_by_eV": {"HSE06": 0.32}, "net_spin_μB": 2, "structure": "One C lies 0.83 Å from a 4-fold site of Si, with 3 O at 1.27 to 1.28 Å. One O lies between the sites, with 1 O at 1.20 Å. Those two atoms are 2.75 Å apart. Its largest moments, in μB, are 1.12 on O and 0.74 on O."}}, {"method": "HSE06", "charge": 1, "stable_for_fermi_levels_eV": [0.57, 1.72], "net_spin_μB": 1, "structure": "One C lies 0.86 Å from a 4-fold site of Si, with 3 O at 1.27 to 1.28 Å. One O lies between the sites, with 1 O at 1.32 Å. Those two atoms are 3.01 Å apart. Its largest moments, in μB, are 0.71 on O and 0.26 on O.", "energy_eV": {"HSE06": -173.135}, "of_which_Kumagai_Oba_correction_eV": 0.349, "nearest_atoms": ["C -1.20 -0.82 -0.39", "O 1.20 0.82 0.39", "O -0.61 -1.56 -1.23", "O -1.36 0.42 -0.63", "O -1.68 -1.31 0.69", "O 0.89 -0.39 0.81"], "next_state_found": {"method": "HSE06", "higher_by_eV": {"HSE06": 0.06}, "net_spin_μB": 1, "structure": "One C lies 0.79 Å from a 4-fold site of Si, with 3 O at 1.27 to 1.28 Å. One O lies between the sites, with 1 O at 1.32 Å. Those two atoms are 2.74 Å apart. Its largest moments, in μB, are 0.71 on O and 0.26 on O."}}, {"method": "HSE06", "charge": 0, "stable_for_fermi_levels_eV": [1.72, 4.81], "net_spin_μB": 0, "structure": "One C lies 0.41 Å from a 4-fold site of Si, with 4 O at 1.37 to 1.40 Å. One O lies 0.84 Å from a 2-fold site of O, with 1 C at 1.40 Å and 1 O at 1.42 Å. Those two atoms are 1.40 Å apart.", "energy_eV": {"HSE06": -171.411}, "of_which_Kumagai_Oba_correction_eV": 0, "nearest_atoms": ["C 0.35 -0.59 -0.12", "O -0.35 0.59 0.12", "O -0.54 -1.57 -0.47", "O 1.17 -0.19 -1.15", "O 1.07 -0.97 0.99", "O -1.23 0.42 1.22"], "next_state_found": {"method": "HSE06", "higher_by_eV": {"HSE06": 0.16}, "net_spin_μB": 0, "structure": "One O lies between the sites, with 1 C at 1.39 Å and 1 O at 1.43 Å. One C lies 0.44 Å from a 4-fold site of Si, with 4 O at 1.37 to 1.39 Å. Those two atoms are 1.39 Å apart."}}, {"method": "HSE06", "charge": -1, "stable_for_fermi_levels_eV": null, "net_spin_μB": 1, "structure": "One C lies on a 4-fold site of Si, with 4 O at 1.32 to 1.42 Å. One O lies between the sites, with 1 Si at 1.64 Å. Those two atoms are 2.77 Å apart. Its largest moments, in μB, are 0.81 on O and 0.15 on O.", "energy_eV": {"HSE06": -166.46}, "of_which_Kumagai_Oba_correction_eV": 0.345}, {"method": "HSE06", "charge": -2, "stable_for_fermi_levels_eV": [4.81, 7.78], "net_spin_μB": 0, "structure": "One O lies between the sites, with 1 C at 1.32 Å, 1 Si at 1.76 Å and 2 O at 2.20 to 2.25 Å. One C lies on a 4-fold site of Si, with 4 O at 1.32 to 1.42 Å. One O lies between the sites, with 2 Si at 1.66 to 1.72 Å. A 2-fold site of O is empty, 1.05 Å from the O, 1.82 Å from the C and 1.40 Å from the O.", "energy_eV": {"HSE06": -161.792}, "of_which_Kumagai_Oba_correction_eV": 1.357, "nearest_atoms": ["O -0.31 0.69 0.44", "C -0.69 -0.35 1.16", "O 0.67 -0.55 -1.37", "Si 0.77 1.05 -0.90", "O -1.39 -1.38 0.52", "O -1.59 0.13 2.13", "O 0.42 -0.90 1.85", "Si 0.89 -1.89 -2.42"], "next_state_found": {"method": "HSE06", "higher_by_eV": {"HSE06": 0.15}, "net_spin_μB": 0, "structure": "One O lies between the sites, with 1 C at 1.34 Å, 1 Si at 1.77 Å and 2 O at 2.21 to 2.27 Å. One O lies between the sites, with 2 Si at 1.68 to 1.75 Å. One C lies 0.35 Å from a 4-fold site of Si, with 4 O at 1.34 to 1.44 Å. A 2-fold site of O is empty, 1.15 Å from the O, 1.49 Å from the O and 1.89 Å from the C."}}, {"method": "HSE06", "charge": -3, "stable_for_fermi_levels_eV": null, "net_spin_μB": 1, "structure": "One O lies between the sites, with 2 Si at 1.65 to 1.74 Å. One C lies between the sites, with 3 O at 1.30 to 1.40 Å. One O lies between the sites, with 1 C at 1.30 Å, 1 Si at 1.79 Å and 1 O at 2.23 Å. A 4-fold site of Si is empty, 2.85 Å from the O, 1.17 Å from the C and 1.51 Å from the O. A 2-fold site of O is empty, 1.57 Å from the O, 1.88 Å from the C and 1.05 Å from the O. The two empty sites are 1.61 Å apart. Of the host's other atoms, these have drawn together: Si–Si from 3.06 to 2.56 Å. Its largest moments, in μB, are 0.62 on C and 0.14 on O.", "energy_eV": {"HSE06": -152.955}, "of_which_Kumagai_Oba_correction_eV": 3.088}, {"method": "HSE06", "charge": -4, "stable_for_fermi_levels_eV": null, "net_spin_μB": 0, "structure": "One O lies between the sites, with 2 Si at 1.64 to 1.73 Å. One C lies between the sites, with 2 O at 1.23 to 1.33 Å and 1 Si at 2.04 Å. A 4-fold site of Si is empty, 2.96 Å from the O and 2.11 Å from the C. Those two atoms are 3.38 Å apart. Of the host's other atoms, these have drawn together: Si–Si from 3.06 to 2.54 Å.", "energy_eV": {"HSE06": -144.958}, "of_which_Kumagai_Oba_correction_eV": 5.334}], "search": {"charges_tried": [-4, -3, -2, -1, 0, 1, 2, 3, 4], "r2SCAN_relaxations_in_the_small_cell": 538, "r2SCAN_relaxations_in_the_main_cell": 68, "HSE06_relaxations": 31}, "host_crystal": {"lattice": "relaxed in r²SCAN", "primitive_cell_Å": ["4.9208 0.0000 0.0000", "-2.4604 4.2615 0.0000", "0.0000 0.0000 5.4165"], "atoms_Å": ["Si 2.3079 0.0000 3.6110", "Si -1.1539 1.9987 1.8055", "Si 1.3064 2.2628 0.0000", "O -1.0889 3.1153 2.9720", "O 0.3069 1.7608 1.1665", "O 0.7820 3.6469 4.7775", "O 3.2424 0.6146 2.4444", "O 1.3715 1.1462 4.2499", "O 2.7673 2.5007 0.6389"], "static_permittivity_in_r2SCAN_xx_yy_zz": [4.4, 4.4, 4.6], "supercells": {"small": {"atoms": 72, "nearest_image_Å": 10.1}, "main": {"atoms": 144, "nearest_image_Å": 13, "matrix": [[-2, 1, 0], [-2, -3, 0], [2, 1, 2]], "k_point": [0.23, -0.23, -0.25]}, "large": {"atoms": 288, "nearest_image_Å": 16.9}}}, "notes_on_the_results": {"notes_with_values_in_HSE06_unless_they_name_another_method": ["C_Si–O_i(-2) was, in r²SCAN, 0.34 eV lower with its parts further apart, which isn't counted.", "C_Si–O_i(+2) has a state in which atoms of the host have joined or left their sites, which isn't counted, whether the host or a guest holds the further holes. It would lie under the less positive charges for a Fermi level below 1.60 eV. The state that is given lies 1.03 eV above it.", "C_Si(-2) has more electrons than such parts usually hold, near the conduction band, so some may be the host's own.", "C_Si(-2) has a state in which atoms of the host have left their sites, which isn't counted, whether the host or a guest holds the further electrons. It would lie under the more positive charges for a Fermi level above 7.39 eV. The state that is given lies 0.45 eV above it.", "C_Si(+2) has a state in which atoms of the host have joined or left their sites, which isn't counted, whether the host or a guest holds the further holes. It would lie under the less positive charges for a Fermi level below 0.59 eV.", "O_i(+2) has a state in which atoms of the host have joined or left their sites to take the further holes, which isn't counted. It would lie under the less positive charges for a Fermi level below 0.49 eV."]}, "run_times": ["search of many r²SCAN relaxations, four at a time, in the small cell, 13 runs (72 to 73 atoms): 768 to 1,758 s each on 16 vCPUs (AMD EPYC).", "r²SCAN relaxation, in the main cell, 69 runs: 29 to 455 s each on 8 vCPUs (AMD EPYC, Intel Xeon).", "HSE06 band edges, in the primitive cell (9 atoms): 14 s on 32 vCPUs (AMD EPYC).", "r²SCAN band edges, in the primitive cell, 2 runs (9 atoms): 5 to 16 s each on 32 vCPUs (AMD EPYC).", "HSE06 relaxation, in the main cell, 32 runs: 5 to 16 s each on one H100.", "r²SCAN relaxation, in the large cell: 27 s on 32 vCPUs (AMD EPYC).", "r²SCAN relaxation, in the large cell, 4 runs: 6 to 11 s each on one H100.", "PBE0 relaxation, in the main cell, 5 runs: 5 to 8 s each on one H100.", "PBE0 band edges, in the primitive cell (9 atoms): 12 s on 32 vCPUs (AMD EPYC)."]}